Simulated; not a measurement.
{"formula": "YPtIn", "space_group": "P-62m", "property": "electric field gradients and quadrupole couplings", "method": {"name": "r²SCAN", "program": "dft", "known_error": "In our tests on 74 crystals, 83 quadrupole couplings of various elements lay typically 10% from the measured ones, and within 25% four times in five, though small ones can be far off."}, "notes": ["The gradients are for atoms at rest. Vzz is the tensor's principal value of largest size. A coupling is the size of eQVzz/h, for the isotope's tabulated quadrupole moment Q (Stone, IAEA, INDC(NDS)-0833, 2021). A site's number counts its element's sites in the structure's order.", "Spin–orbit coupling is left out, which can move the gradients at and beside Pt and In. In our tests it moved some heavy elements' by next to nothing, and Bi's in Bi₂Se₃ by over half."], "caution": "Some of these results are doubtful; see the notes after them.", "structure": {"cell": {"a": 7.64, "c": 3.86}, "sites": [["Y", "3f", 0.4065, 0, 0], ["Pt", "1a", 0, 0, 0], ["Pt", "2d", "1/3", "2/3", 0.5], ["In", "3g", 0.7403, 0, 0.5]], "relaxed_in": "r²SCAN", "starting_structure": "a calculated one from the Materials Project"}, "values": {"sites": {"Y": {"Vzz_1e21_V_per_m2": 3.03, "asymmetry": 0.22}, "Pt1": {"Vzz_1e21_V_per_m2": null}, "Pt2": {"Vzz_1e21_V_per_m2": null}, "In": {"Vzz_1e21_V_per_m2": -3.35, "asymmetry": 0.95, "Vzz_axis": "at right angles to c", "isotope": "115In", "quadrupole_coupling_size_MHz": 62.5, "highest_NQR_line_MHz": 9.6}}}, "ground_state": {"method": "r²SCAN", "program": "dft", "energy_above_hull_meV_per_atom": 0, "magnetic_order": "none"}, "notes_on_the_results": {"notes": ["In 10²¹ V/m², Vzz comes out as +12.7 (asymmetry 0.00) at Pt1 and +36.9 (asymmetry 0.00) at Pt2. That isn't given as a value, since it's what is left of large parts that cancel, on which our codes have disagreed.", "At In, a coarser mesh of k-points changes the gradient by 11%.", "By Löwdin's projections, In's p orbital along the axis of Vzz holds 0.86 electrons, and the two across it 0.77 each on average. These counts move charge from anions to cations, so they compare only between sites with like neighbours, and to about 0.03 electron. So small an imbalance says little about the gradient.", "At Y, a coarser mesh of k-points may change the gradient by up to a quarter, or by 0.04 × 10²¹ V/m² where it is small.", "Where the asymmetry is near 1, Vzz's sign and axis say little.", "The remaining notes are on the crystal's structure and ground state.", "Learned potentials relaxed some other structures of this formula and put them higher, and DFT didn't calculate them, so one may still be lower."]}, "run_times": {"this_property": ["r²SCAN single point with electric field gradients (9 atoms, 2,541 k-points): 17 s on 16 vCPUs (AMD EPYC).", "r²SCAN single point with electric field gradients (9 atoms, 1,377 k-points): 31 s on 4 vCPUs (AMD EPYC).", "r²SCAN single point (9 atoms, 637 k-points): 18 s on 4 vCPUs (AMD EPYC).", "Together these used 7.8 vCPU-minutes."]}}